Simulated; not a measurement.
{"formula": "Mg8Ni", "space_group": "I4/mmm", "property": "relaxed structure and formation energy", "method": {"name": "r²SCAN", "program": "dft", "known_error": "On alloys and other crystals with few anions or none in our tests, it missed measured formation enthalpies by 0.05 eV per atom and volumes by 1.5% on average. Its competing phases and elements may have used any of our builds. Put on one zero, their energies agreed within 0.13 meV per atom in nine of ten, but about one magnetic run in fifty ended in another state."}, "notes": ["A learned potential took the relaxation's first steps, and DFT finished it. No distortion of lower symmetry was looked for, except any that an order of spins or orbitals brings, so the crystal may be unstable against one.", "The hull is built from a list of measured and predicted phases of these elements, in the same method. Most of those were relaxed by a learned potential and then loosely by DFT, which in a few left the potential's cell as it was.", "In our tests the cohesive energies of 22 transition metals missed by 0.4 eV per atom on average, and a compound carries its elements' errors in proportion.", "The states at the Fermi level are averaged over about 0.1 eV.", "A label such as Mg1 counts that element's sites, in the structure's order.", "The formation energy is relative to hcp Mg and ferromagnetic fcc Ni.", "Our list of phases has no other structure of this formula, so none was compared."], "values": {"formation_energy_eV_per_atom": 0.024, "energy_above_hull_meV_per_atom": 65, "cohesive_energy_eV_per_atom": 2.01, "band_gap_eV": 0.0, "states_at_fermi_level_per_eV_per_atom": 0.35, "unenhanced_sommerfeld_coefficient_mJ_per_K2_per_mol_of_atoms": 0.82, "density_g_per_cm3": 2.31, "volume_Å3_per_atom": 20.21, "magnetic_order": "none", "dimensions_of_bonding": 3, "is_polar": false, "nearest_neighbours_Å": {"Mg–Ni": 2.75, "Mg–Mg": 2.98}, "neighbours": {"Mg1": "2 Ni at 2.75 Å and 10 Mg (6 at 2.98 to 3.04 and 4 at 3.43 to 3.44 Å)", "Mg2": "11 Mg (8 at 2.98 to 2.99 and 3 at 3.44 to 3.45 Å) and 1 Ni at 3.42 Å", "Ni": "8 Mg at 2.75 Å [cube]"}, "shortest_distances_of_other_pairs_Å": {"Ni–Ni": 3.44}, "lowest_mixture_of_other_formulas": [{"formula": "Mg", "share_of_atoms": 0.667}, {"formula": "Mg2Ni", "space_group": "P6_222", "share_of_atoms": 0.333, "formation_energy_eV_per_atom": -0.123, "structure_is_from": "the Materials Project"}], "energy_above_that_mixture_meV_per_atom": 65}, "structure": {"cell": {"a": 10.29, "c": 3.435}, "sites": [["Mg", "8h", 0.3521, 0.3521, 0], ["Mg", "8i", 0.3321, 0, 0], ["Ni", "2a", 0, 0, 0]], "relaxed_in": "r²SCAN", "before_relaxation": {"source": "a calculated one from the Alexandria database", "space_group": "I4/mmm", "cell": {"a": 10.186, "c": 3.557}, "sites": [["Mg", "8h", 0.351, 0.351, 0], ["Mg", "8i", 0.3313, 0, 0], ["Ni", "2a", 0, 0, 0]]}}, "notes_on_the_results": {"notes": ["No lower state came from starting with parallel or opposed spins."]}, "run_times": {"relaxation_and_ground_state": ["The learned potential PET-OMat, first guess at the structure, which DFT may not use (9 atoms): 10 s on 4 vCPUs (AMD EPYC).", "r²SCAN single point, 7 runs: from 7 s (9 atoms, 192 k-points, light settings) to 20 s (18 atoms, 90 k-points, spin-polarised, light settings) on 4 vCPUs (AMD EPYC), summing to 84 s.", "r²SCAN single point, 2 runs (18 atoms, 96 k-points, spin-polarised, light settings): 9 to 10 s each on 16 vCPUs (AMD EPYC).", "r²SCAN relaxation, 2 runs (9 atoms, 6 steps): 10 s (375 k-points) and 12 s (648 k-points) on 16 vCPUs (AMD EPYC).", "r²SCAN single point with band energies (9 atoms, 375 k-points, bands at 134 k-points): 8 s on 16 vCPUs (AMD EPYC).", "Together these used 19 vCPU-minutes."]}}